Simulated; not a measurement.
{"formula": "Cs3Mn2SnBr9", "space_group": "P-3m1", "property": "magnetic ground state among collinear orders", "method": {"name": "r²SCAN+U+rVV10 (U = 1.7 eV on Mn)", "program": "dft", "known_error": "On oxides and halides with a U in our tests, it told rightly whether a magnet has a net moment or is an antiferromagnet in 158 of 184, missed measured ordered moments by 0.3 μB on average, and gave an order to 10 of 11 that really have none. Its competing phases and elements may have used any of our builds. Put on one zero, their energies agreed within 0.13 meV per atom in nine of ten, but about one magnetic run in fifty ended in another state."}, "notes": ["The moments are spins alone, and a site's is that within a sphere whose radius is about 0.4 of its atom's shortest bond.", "The values with spin–orbit coupling rest on a further run, with no atom moved and the spins started along c. All the others leave it out.", "In our tests on five chlorides and bromides, the gap in r²SCAN with a U was up to 1.5 eV too narrow."], "caution": "Some of these results are doubtful; see the notes after them.", "values": {"magnetic_order": "antiferromagnetic", "kind_of_order_is_decided_in_this_method": true, "net_moment_μB_per_formula_unit": 0.0, "site_moments_μB": {"Mn": [4.52, -4.52]}, "with_spin_orbit": {"sizes_of_spin_moments_μB": {"Mn": 4.52}}, "without_it_on_the_same_k_points": {"sizes_of_spin_moments_μB": {"Mn": 4.52}}, "list_of_orders": [{"order": "the ground state's order (spins opposed in all of the Mn–Mn pairs at 5.39 Å and all at 7.96 Å)", "energy_meV_per_magnetic_atom": -11.7}, {"order": "spins opposed in all of the Mn–Mn pairs at 5.39 Å and none at 7.96 Å", "energy_meV_per_magnetic_atom": -10.3}, {"order": "spins opposed in 2/3 of the Mn–Mn pairs at 5.39 Å and 1/3 at 7.96 Å", "energy_meV_per_magnetic_atom": -8.9}, {"order": "spins opposed in 2/3 of the Mn–Mn pairs at 5.39 Å and 2/3 at 7.96 Å", "energy_meV_per_magnetic_atom": -6.0}, {"order": "parallel spins", "energy_meV_per_magnetic_atom": 0}]}, "structure": {"cell": {"a": 7.775, "c": 9.558}, "sites": [["Cs", "1a", 0, 0, 0], ["Cs", "2d", "1/3", "2/3", 0.3321], ["Mn", "2d", "1/3", "2/3", 0.8442], ["Sn", "1b", 0, 0, 0.5], ["Br", "3e", 0.5, 0, 0], ["Br", "6i", 0.1738, 0.8262, 0.6783]], "relaxed_in": "r²SCAN+U+rVV10 (U = 1.7 eV on Mn)", "starting_structure": "a calculated one from the Alexandria database"}, "ground_state": {"method": "r²SCAN+U+rVV10", "program": "dft", "energy_above_hull_meV_per_atom": 20}, "notes_on_the_results": {"notes": ["By their coarse meshes of k-points, the list's energies can be several meV off.", "Spins are opposed in all of the Mn–Mn pairs at 5.39 Å and in none at 7.78 Å. The spins form alternating (001) layers, 3.0 to 6.6 Å apart. The pairs that Br bridges at over 140° are Mn–Br–Mn at 5.39 Å (180°), all opposed.", "This is the lowest state found from eight collinear starts. The list's distances and energies, per Mn, are from rougher runs with fewer k-points, on the structure relaxed from parallel spins. With the full k-points, and relaxed only where that promised a gain, this state lies 12.0 meV per Mn below parallel spins. Relaxing this order promised next to no gain, so its structure is the one to which the parallel start relaxed. In rougher runs, whose k-points may differ, another magnetic order lies only 1.5 meV per Mn above the one that is given, and has a gap in r²SCAN+U+rVV10 that is about 0.4 eV narrower. The list leaves out further states, from −6.0 up."]}}